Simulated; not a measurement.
{"formula": "C11H11ClN2O3", "space_group": "P-1", "property": "refractive index and optical absorption", "method": {"name": "r²SCAN+rVV10 by independent particles, moved to HSE06's gap, without excitons, local fields, phonons or spin–orbit coupling", "program": "dft", "known_error": "In our tests on three crystals of molecules or rare-gas atoms the refractive index was 6 to 9% too high, partly because their relaxed cells are denser than the measured ones."}, "notes": ["Local fields, which are strong in a molecule or a molecular ion, would lower the index most along its bonds, and can halve the birefringence, though they hardly changed a carbonate's.", "The onsets rest on HSE06's gap, which is too narrow in such crystals, and leave out excitons, which lower a real edge and so take back much of that error, or reverse it. In our two tests, that gap lay 0.3 and 0.4 eV above the measured edge of absorption.", "Coordinates of k are in the reciprocal axes of the conventional cell.", "The remaining notes are on the crystal's structure and ground state.", "In a crystal of molecules, the gap in r²SCAN+rVV10 was typically 35 to 45% narrower than by G₀W₀ in our tests."], "caution": "The crystal's structure or ground state is in some doubt; see the notes after the results.", "structure": {"cell": {"a": 7.387, "b": 8.297, "c": 9.36, "alpha": 82.67, "beta": 75.97, "gamma": 71.91}, "sites": [["C", "2i", 0.0283, 0.1377, 0.1688], ["C", "2i", 0.0287, 0.9826, 0.7269], ["C", "2i", 0.0674, 0.6889, 0.8174], ["C", "2i", 0.181, 0.9258, 0.6063], ["C", "2i", 0.2191, 0.6355, 0.6967], ["C", "2i", 0.2406, 0.0502, 0.4951], ["C", "2i", 0.252, 0.4613, 0.3444], ["C", "2i", 0.2603, 0.2813, 0.3859], ["C", "2i", 0.2761, 0.7538, 0.5897], ["C", "2i", 0.2688, 0.3467, 0.7865], ["C", "2i", 0.2857, 0.9253, 0.0344], ["H", "2i", 0.0433, 0.883, 0.2645], ["H", "2i", 0.0186, 0.6006, 0.9016], ["H", "2i", 0.1056, 0.5448, 0.3833], ["H", "2i", 0.1164, 0.3502, 0.8008], ["H", "2i", 0.1939, 0.8486, 0.0238], ["H", "2i", 0.2963, 0.3687, 0.8908], ["H", "2i", 0.352, 0.8768, 0.1296], ["H", "2i", 0.3539, 0.495, 0.3935], ["H", "2i", 0.3626, 0.224, 0.7481], ["H", "2i", 0.3944, 0.7115, 0.4959], ["H", "2i", 0.3981, 0.9212, 0.9344], ["O", "2i", 0.1751, 0.0996, 0.0486], ["O", "2i", 0.3178, 0.4698, 0.674], ["O", "2i", 0.3872, 0.1603, 0.3009], ["N", "2i", 0.1647, 0.2231, 0.5059], ["N", "2i", 0.3734, 0.0054, 0.3742], ["Cl", "2i", 0.3237, 0.5002, 0.1499]], "relaxed_in": "r²SCAN+rVV10", "starting_structure": "a measured one from the Crystallography Open Database"}, "values": {"refractive_index_at_long_wavelengths": 1.76, "electronic_permittivity": 3.11, "refractive_index_at_589_nm": 1.81, "refractive_index_at_589_nm_by_polarisation": {"at 29° from a": 1.54, "at 35° from b": 1.89, "at 47° from c": 1.98}, "birefringence_at_long_wavelengths": 0.386, "birefringence_at_589_nm": 0.438, "abbe_number": 21, "onset_of_direct_absorption_at_1_per_μm_eV": 3.85, "onset_above_band_gap_eV": 0.04, "onset_of_direct_absorption_at_10_per_μm_eV": 3.91, "direct_absorption_at_589_nm_per_μm": 0, "efficiency_of_an_ideal_solar_cell_0.5_μm_thick_by_direct_absorption_percent": 0.2}, "ground_state": {"method": "r²SCAN+rVV10", "program": "dft", "energy_above_hull_meV_per_atom": 345, "magnetic_order": "none"}, "notes_on_the_results": {"notes": ["Every transition is moved up by 0.83 eV, which makes the least direct gap 3.84 eV, as in HSE06. The band gap in HSE06 is 3.80 eV, and without phonons nothing is absorbed between the two.", "The transition across r²SCAN+rVV10's least direct gap, at the zone-boundary point k = (0.5, 0, 0), is forbidden or nearly so: its Kane energy 2|p|²/m is under 0.01 eV. The first transition at that point whose mean Kane energy is 1 eV or more lies 1.80 eV higher. But absorption is strong just above that gap, so the transition across the least direct gap doesn't describe the edge.", "Some polarisation reaches 1 per μm at 3.84 eV, and at 4.27 eV all of them do, a spread of 0.43 eV. The first polarisation lies at 47° from c and the last at 20° from a, 85° apart.", "Up to 11 eV, the mean ε₂, smoothed by 0.1 eV, has 6 peaks, of which the lowest in energy and the most prominent are 2.3 at 4.5 eV, 3.5 at 5.7 eV, 2.9 at 6.3 eV and 1.1 at 7.4 eV.", "The remaining notes are on the crystal's structure and ground state.", "Its volume ends 8% smaller and its cell's a ends 6% shorter than in the measured structure from which it began. The calculation leaves out thermal and zero-point expansion."]}, "run_times": {"this_property": ["HSE06 single point with band energies (56 atoms, 3×3×3 k-mesh, bands at 9 k-points): 81 s on 32 vCPUs (Intel Xeon).", "r²SCAN+rVV10 single point with independent-particle optics (56 atoms, 36 k-points, 221 bands, k·p interpolation between the k-points): 46 s on 16 vCPUs (AMD EPYC).", "r²SCAN+rVV10 single point with independent-particle optics (56 atoms, 36 k-points, 1 k-point for the optics, 78 empty bands): 31 s on 16 vCPUs (AMD EPYC).", "Together these used 64 vCPU-minutes."]}}